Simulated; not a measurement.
{"formula": "TaCuSn2", "space_group": "P4/nmm", "property": "electric field gradients and quadrupole couplings", "method": {"name": "r²SCAN", "program": "dft", "known_error": "In our tests on 74 crystals, 83 quadrupole couplings of various elements lay typically 10% from the measured ones, and within 25% four times in five, though small ones can be far off."}, "notes": ["The gradients are for atoms at rest. Vzz is the tensor's principal value of largest size. A coupling is the size of eQVzz/h, for the isotope's tabulated quadrupole moment Q (Stone, IAEA, INDC(NDS)-0833, 2021). A site's number counts its element's sites in the structure's order.", "Spin–orbit coupling is left out, which can move the gradients at and beside Ta and Sn. In our tests it moved some heavy elements' by next to nothing, and Bi's in Bi₂Se₃ by over half.", "The remaining notes are on the crystal's structure and ground state.", "r²SCAN puts grey tin, the reference for Sn, about 0.1 eV per atom too far below white tin, the metal (against the real difference in Mehl et al., arXiv:2010.07168). So a metal's formation energy can be about 0.1 eV too high for each Sn atom, as our fit to measured intermetallics also finds, with a wide scatter. That changes its energy above the hull only where elemental Sn is a competing phase."], "caution": "Some of these results are doubtful; see the notes after them.", "values": {"sites": {"Ta": {"Vzz_1e21_V_per_m2": -15.4, "asymmetry": 0.0, "isotope": "181Ta", "quadrupole_coupling_size_MHz": 1181, "highest_NQR_line_MHz": 253}, "Cu": {"Vzz_1e21_V_per_m2": 0.56, "asymmetry": 0.0, "Vzz_axis": "along c", "isotope": "63Cu", "quadrupole_coupling_size_MHz": 2.97, "highest_NQR_line_MHz": 1.49}, "Sn1": {"Vzz_1e21_V_per_m2": -11.5, "asymmetry": 0.0}, "Sn2": {"Vzz_1e21_V_per_m2": 13.6, "asymmetry": 0.0}}}, "structure": {"origin_choice": 2, "cell": {"a": 4.054, "c": 9.03}, "sites": [["Ta", "2c", 0.25, 0.25, 0.2595], ["Cu", "2a", 0.75, 0.25, 0], ["Sn", "2b", 0.75, 0.25, 0.5], ["Sn", "2c", 0.25, 0.25, 0.8198]], "relaxed_in": "r²SCAN", "starting_structure": "a guess, made by putting other elements into a known structure and scaling its cell"}, "ground_state": {"method": "r²SCAN", "program": "dft", "energy_above_hull_meV_per_atom": 188, "magnetic_order": "none"}, "notes_on_the_results": {"notes": ["By Löwdin's projections, Cu's d orbitals hold 9.75 electrons, and dxy + dx²−y² − (dxz + dyz)/2 − dz² is +0.02, with z along the axis of Vzz. These counts move charge from anions to cations, so they compare only between sites with like neighbours, and to about 0.03 electron. A positive imbalance makes Vzz more positive, but uneven p orbitals, which aren't counted, often outweigh it.", "At Ta, Sn1 and Sn2, a coarser mesh of k-points may change the gradient by up to a quarter, or by 0.04 × 10²¹ V/m² where it is small."]}, "run_times": {"this_property": ["r²SCAN single point with electric field gradients (8 atoms, 2,700 k-points): 15 s on 16 vCPUs (AMD EPYC).", "r²SCAN single point with electric field gradients (8 atoms, 1,210 k-points): 28 s on 4 vCPUs (AMD EPYC).", "r²SCAN single point (8 atoms, 576 k-points): 21 s on 4 vCPUs (AMD EPYC).", "Together these used 7.3 vCPU-minutes."]}}